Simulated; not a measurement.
{"formula": "Tb(HCO2)3", "space_group": "R3m", "property": "relaxed structure and formation energy", "method": {"name": "r²SCAN", "program": "our DFT code", "known_error": "On compounds of trivalent lanthanides with 4f in the core in our tests, it missed measured volumes by 1.5% and five formation enthalpies by 0.1 eV per atom on average. Its competing phases and elements may have used any of our builds. Put on one zero, their energies agreed within 0.13 meV per atom in nine of ten, but about one magnetic run in fifty ended in another state."}, "notes": ["A learned potential took the relaxation's first steps, and DFT finished it. No distortion of lower symmetry was looked for, except any that an order of spins or orbitals brings, so the crystal may be unstable against one.", "The hull is built from a list of measured and predicted phases of these elements, in the same method. Most of those were relaxed by a learned potential and then loosely by DFT, which in a few left the potential's cell as it was.", "The formation energy leaves out zero-point energy, which matters with so much hydrogen.", "An organic compound can lie far above the hull and still keep, since its bonds change only over high barriers.", "A label such as O1 counts that element's sites, in the structure's order.", "Our list of phases has no other structure of this formula, so none was compared.", "Tb is calculated as trivalent, with its 4f electrons held in the core, so their moment and levels are left out. Its PAW file is pslibrary's, regenerated with an added f projector that was set by agreement with VASP.", "Holding 4f in the core leaves false steps in formation energy from one lanthanide to the next. In our tests against measurement, and relative to La₂O₃, the sesquioxides in plain r²SCAN are bound too weakly by 0.4 eV for each Pr, 0.25 for Nd and 0.1 for Sm, and too strongly by up to 0.1 for Tb to Er and 0.2 for Tm. Gd's and Lu's, with 4f in the valence, are 0.15 and 0.2 too weak on that scale. The steps are smaller in alloys. The energy above the hull mostly cancels these steps. A frozen 4f shell overstates the lanthanides' contraction. In our r²SCAN tests against measured cells, insulators' volumes were typically 2% too large with Pr or Nd and 1 to 2% too small with Dy to Tm, against 0.5% too large with Y, La or Lu. Tb's filled 4f level can really lie above the anions' bands, and narrow the gap greatly. Tb₂O₃'s measured optical gap is 3.8 eV (quoted by Gillen et al., arXiv:1208.0503), while in our test HSE06 gave 5.1 with Tb's 4f shell frozen.", "The gap in r²SCAN is usually too narrow, unless a real 4f level lies inside it."], "values": {"formation_energy_eV_per_atom": -1.553, "energy_above_hull_meV_per_atom": 128, "band_gap_eV": 4.58, "gap_is_direct": true, "least_direct_gap_eV": 4.58, "density_g_per_cm3": 3.96, "volume_Å3_per_atom": 9.49, "magnetic_order_without_4f_moments": "none", "dimensions_of_bonding": 3, "is_polar": true, "nearest_neighbours_Å": {"H–C": 1.1, "C–O": 1.25, "Tb–O": 2.37}, "neighbours": {"Tb": "9 O (3 at 2.37, 3 at 2.48 and 3 at 2.51 Å)", "H": "1 C at 1.10 Å", "C": "1 H at 1.10 Å and 2 O at 1.25 and 1.27 Å (O–C–O 124°)", "O1": "1 C at 1.25 Å and 1 Tb at 2.37 Å", "O2": "1 C at 1.27 Å and 2 Tb at 2.48 and 2.51 Å"}, "shortest_distances_of_other_pairs_Å": {"Tb–Tb": 3.97}, "lowest_mixture_of_other_formulas": [{"formula": "Tb2(CO3)3", "space_group": "I2_13", "share_of_atoms": 0.538, "formation_energy_eV_per_atom": -2.451, "structure_is_by_analogy": true}, {"formula": "H2O", "space_group": "Cmc2_1", "share_of_atoms": 0.346, "formation_energy_eV_per_atom": -1.045, "structure_is_from": "the Materials Project"}, {"formula": "C", "share_of_atoms": 0.115}], "energy_above_that_mixture_meV_per_atom": 128}, "structure": {"cell": {"a": 10.377, "c": 3.968}, "sites": [["Tb", "3a", 0, 0, 0], ["H", "9b", 0.1614, 0.8386, 0.4752], ["C", "9b", 0.1797, 0.8203, 0.212], ["O", "9b", 0.1317, 0.8683, 0.9836], ["O", "9b", 0.2493, 0.7507, 0.1608]], "relaxed_in": "r²SCAN", "before_relaxation": {"source": "a calculated one from the Materials Project", "space_group": "R3m", "cell": {"a": 10.483, "c": 3.983}, "sites": [["Tb", "3a", 0, 0, 0], ["H", "9b", 0.1618, 0.8382, 0.4777], ["C", "9b", 0.1801, 0.8199, 0.2134], ["O", "9b", 0.1323, 0.8677, 0.9816], ["O", "9b", 0.2497, 0.7503, 0.1629]]}}, "notes_on_the_results": {"notes": ["Through its 9 O, Tb shares faces with 2 Tb. That count leaves out C.", "The formation energy is relative to hcp Tb (taken without spin, though weak 5d moments would lower that metal by about 20 meV per atom in r²SCAN with 4f frozen), H₂ molecules, graphite and O₂ molecules.", "The relaxed crystal is itself among the listed phases, one from the Materials Project, and the Materials Project or the COD lists a sample in its space group.", "No moments survive from a start with parallel spins.", "The band gap is direct, at the zone-boundary point k = (0, 1, 0.5). Here k is in the reciprocal axes of the conventional cell."]}, "run_times": {"relaxation_and_ground_state": ["The learned potential PET-OMat, first guess at the structure, which DFT may not use (13 atoms): 11 s on 4 vCPUs (AMD EPYC).", "Our DFT code, r²SCAN single point, 2 runs (13 atoms): 12 s (112 k-points, spin-polarised) and 14 s (432 k-points) on 4 vCPUs (AMD EPYC).", "Our DFT code, r²SCAN relaxation (13 atoms, 112 k-points, 6 steps): 13 s on 4 vCPUs (AMD EPYC).", "Our DFT code, r²SCAN single point with band energies, 3 runs (13 atoms, 112 k-points): from 9 s (bands at 17 k-points) to 13 s (bands at 38 k-points) on 4 vCPUs (AMD EPYC), summing to 35 s.", "Together these used 5.7 vCPU-minutes."]}}